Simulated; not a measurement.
{"material": "Fd-3m YRh₂(110) on Im-3m W(110)", "family": "joints between two conductors", "design": {"substrate": "W", "film": "YRh2", "fit": 1}, "method": "One abrupt interface between two stoichiometric slabs in vacuum, at 0 K, with the film strained to the substrate. Each crystal was relaxed beforehand in r²SCAN+rVV10 in VASP. The learned potential PET-MAD ranked its faces and endings, and with D3 chose the arrangement, and but for a ferromagnet set the film's thinning and inner displacements and each slab's far face, which DFT holds as they are. r²SCAN+rVV10 in our DFT code (PAW, 480 eV, dipole correction) relaxed up to 6 Å on each side of the interface, and the same atoms of each slab alone, for up to three pairs of endings. The values are those of the pair with the highest work of separation less what its two cuts cost in the potential.", "check_against_measurements": {"summary": "The works were compared with published values for 30 pairs. The 6 pairs of solid elements, whose values rest on estimated surface energies, were 0.27 J/m² off (root mean square), but the 24 of a metal on a carbide, nitride or boride, mostly measured as liquid drops and then raised by 28% (the median by which the solid metals' calculated surface energies exceed their liquids' measured surface tensions), were 1.3 J/m² too high on average, and their differences hardly beat predicting none (1.15 against 1.26 J/m²). The work functions of 41 faces, nearly all of elements, were 0.31 eV off, and 0.11 eV too low on average. Works between other compounds, and the distance, are unchecked. About a fifth of the library was added after this comparison: most of its magnets, ordered alloys and semimetals, every crystal of over 24 atoms, and those with Pr, Nd or a noble gas.", "properties": {"work of separation": {"bar": "missed, with an error in a change of 1.18 J/m², against a bar of 0.45 and 1.44 for predicting no change", "least_change_taken_as_resolved": "1.45 J/m²"}, "contact potential": {"bar": "missed, with an error in a change of 0.41 eV, against a bar of 0.30 and 0.82 for predicting no change", "least_change_taken_as_resolved": "0.45 eV"}}}, "warnings": ["Nothing tests whether the two crystals would react, or whether this interface could be grown. Other faces, endings or oxygen contents can give very different values."], "caution": "Some of these results are doubtful; see the notes after them.", "substrate": {"formula": "W", "space_group": "Im-3m", "lattice_lengths_A": [3.159, 3.159, 3.159], "face": "(110)", "cells_in_the_ending": 1, "outer_planes_before_relaxing": "W, W at 2.2 Å", "bare_work_function_eV": 4.99}, "film": {"formula": "YRh2", "space_group": "Fd-3m", "lattice_lengths_A": [7.482, 7.482, 7.482], "face": "(110)", "cells_in_the_ending": 1, "outer_planes_before_relaxing": "Rh₂, Y₂Rh₂ at 1.3 Å, Rh₂ at 2.6 Å", "bare_work_function_eV": 4.19}, "fit": "1 cell of YRh₂(110) on 6 of W(110), with [1-10] along [1-1-1], in 42.3 Å² and 66 atoms; the film is strained by +3.4% and +3.4% in the plane and −3.1% along its normal", "values": {"work_of_separation_J_per_m2": 4.8, "shortest_distance_across_A": 2.41, "contact_potential_eV": -0.8}, "standard_errors": {}, "definitions": {"work_of_separation_J_per_m2": "The energy to part the interface into two relaxed slabs, with the film still strained.", "shortest_distance_across_A": "The shortest distance between an atom of the substrate and one of the film.", "contact_potential_eV": "The film's work function less the substrate's, on the bare faces that join."}, "search": ["the learned potential PET-MAD, with D3's dispersion, relaxed 30 placings of 3 pairs of endings, and has a work of separation of 5.21 J/m² for this one", "YRh₂ ends, before relaxing and in one cell of its face, in Rh₂, Y₂Rh₂ at 1.3 Å, Rh₂ at 2.6 Å"], "other_endings": ["in the same DFT with YRh₂ ending in Rh, Y₂Rh₂ at 1.3 Å, Rh₂ at 2.6 Å, which ranks 0.51 J/m² behind: contact potential −1.00 eV and work of separation 4.27 J/m²", "in the same DFT with YRh₂ ending in Y₂Rh₂, Rh₂ at 1.3 Å, Y₂Rh₂ at 2.6 Å, which ranks 0.95 J/m² behind: contact potential −1.45 eV and work of separation 3.85 J/m²"], "bonding": "shortest distance across 2.41 Å (Rh–W, the film's atom first); contacts within 1.17 times their covalent radii and 0.7 Å of both atoms' shortest: Rh–W 33.1 per nm² at 2.41–3.13 Å, Y–W 9.4 per nm² at 3.19–3.29 Å", "structure": {"cell_A": [[-5.471, 0.0, 0.0], [0.0, -7.738, 0.0], [0.0, 0.0, 38.4]], "symbols": "W W W W W W W W W W W W W W W W W W W W W W W W W W W W W W W W W W W W Y Y Rh Rh Rh Rh Y Y Rh Rh Rh Rh Y Y Rh Rh Rh Rh Y Y Rh Rh Rh Rh Y Y Rh Rh Rh Rh", "substrate_atoms": 36, "positions_from_the_learned_potential_A": [[-2.73, -3.87, 7.19], [-3.65, -5.16, 9.34], [-2.74, -3.87, 11.57], [-3.65, -5.16, 13.81], [-2.75, -3.86, 16.05], [-3.66, -5.19, 18.32], [-3.65, -1.29, 7.19], [-4.56, -2.58, 9.34], [-3.65, -1.29, 11.57], [-4.56, -2.58, 13.8], [-3.65, -1.28, 16.03], [-4.56, -2.58, 18.24], [-5.47, -3.87, 7.19], [-0.91, -5.16, 9.34], [-5.47, -3.87, 11.57], [-0.91, -5.16, 13.81], [-0.0, -3.87, 16.03], [-0.99, -5.19, 18.2], [-0.91, -1.29, 7.19], [-1.82, -2.58, 9.34], [-0.91, -1.29, 11.57], [-1.82, -2.58, 13.81], [-0.9, -1.29, 16.05], [-1.82, -2.58, 18.25], [-1.82, -6.45, 7.19], [-2.73, -7.74, 9.34], [-1.82, -6.45, 11.57], [-2.74, -7.74, 13.81], [-1.83, -6.45, 16.01], [-2.67, -7.7, 18.2], [-4.56, -6.45, 7.19], [-5.47, -7.74, 9.34], [-4.56, -6.45, 11.57], [-5.47, -0.0, 13.81], [-4.56, -6.45, 16.07], [-5.46, -7.7, 18.32], [-0.45, -1.5, 31.21], [-3.19, -3.66, 31.21], [-4.56, -6.45, 31.09], [-1.82, -6.46, 31.09], [-3.2, -0.74, 30.22], [-0.46, -4.44, 30.22], [-3.19, -5.56, 28.71], [-0.46, -7.35, 28.71], [-1.82, -2.59, 28.84], [-4.56, -2.59, 28.83], [-0.46, -4.52, 27.61], [-3.2, -0.65, 27.61], [-0.46, -1.65, 26.26], [-3.2, -3.52, 26.26], [-4.57, -6.45, 26.26], [-1.83, -6.46, 26.25], [-3.2, -0.65, 24.97], [-0.46, -4.52, 24.97], [-3.2, -5.53, 23.73], [-0.46, -7.38, 23.73], [-1.83, -2.59, 23.63], [-4.56, -2.59, 23.61], [-0.42, -4.76, 22.47], [-3.23, -0.41, 22.47], [-0.65, -1.4, 21.1], [-2.98, -3.78, 21.09], [-4.55, -6.45, 20.69], [-1.81, -6.45, 20.52], [-3.49, -1.17, 20.14], [-0.15, -4.0, 20.14]], "relaxed_positions_A": [[-2.73, -3.87, 7.19], [-3.65, -5.16, 9.34], [-2.74, -3.87, 11.57], [-3.65, -5.16, 13.8], [-2.74, -3.87, 16.05], [-3.67, -5.2, 18.3], [-3.65, -1.29, 7.19], [-4.56, -2.58, 9.34], [-3.65, -1.29, 11.57], [-4.56, -2.58, 13.8], [-3.65, -1.29, 16.03], [-4.56, -2.58, 18.27], [-5.47, -3.87, 7.19], [-0.91, -5.16, 9.34], [-5.47, -3.87, 11.57], [-0.91, -5.16, 13.8], [0.01, -3.87, 16.03], [-0.98, -5.18, 18.21], [-0.91, -1.29, 7.19], [-1.82, -2.58, 9.34], [-0.91, -1.29, 11.57], [-1.82, -2.58, 13.81], [-0.91, -1.29, 16.05], [-1.82, -2.58, 18.25], [-1.82, -6.45, 7.19], [-2.73, -7.74, 9.34], [-1.82, -6.45, 11.57], [-2.74, -7.74, 13.8], [-1.82, -6.45, 16.0], [-2.67, -7.71, 18.22], [-4.56, -6.45, 7.19], [-5.47, -7.74, 9.34], [-4.56, -6.45, 11.57], [-5.47, -0.0, 13.8], [-4.56, -6.45, 16.07], [-5.45, -7.69, 18.3], [-0.45, -1.5, 31.27], [-3.18, -3.66, 31.26], [-4.56, -6.45, 31.15], [-1.82, -6.46, 31.15], [-3.19, -0.74, 30.28], [-0.46, -4.43, 30.28], [-3.19, -5.55, 28.76], [-0.45, -7.35, 28.77], [-1.82, -2.58, 28.89], [-4.56, -2.59, 28.89], [-0.46, -4.52, 27.67], [-3.19, -0.65, 27.67], [-0.46, -1.64, 26.31], [-3.19, -3.51, 26.31], [-4.56, -6.45, 26.31], [-1.82, -6.45, 26.31], [-3.19, -0.65, 25.03], [-0.46, -4.51, 25.03], [-3.2, -5.53, 23.75], [-0.45, -7.36, 23.75], [-1.82, -2.58, 23.69], [-4.56, -2.58, 23.72], [-0.46, -4.71, 22.54], [-3.18, -0.45, 22.54], [-0.64, -1.38, 21.08], [-3.0, -3.78, 21.08], [-4.55, -6.45, 20.85], [-1.82, -6.45, 20.49], [-3.5, -1.11, 20.17], [-0.14, -4.06, 20.17]], "largest_force_eV_per_A": 0.049}, "notes_on_the_results": {"known_limit": "Where a line on other endings gives only their values, their warnings weren't printed. Such an ending may have a field, charge in its bands, next to no gap or rearranged atoms, as about half of those in a test of junctions did. "}, "run_times": ["structure search with the learned potential PET-MAD and D3 (66 atoms): 118 s on 16 vCPUs (AMD EPYC).", "r²SCAN+rVV10 relaxation of a slab in our DFT code, 7 runs (30 to 66 atoms): 39 to 209 s each on 16 vCPUs (AMD EPYC, Intel Xeon).", "r²SCAN+rVV10 single point of a slab in our DFT code, 7 runs (30 to 66 atoms): 26 to 181 s each on 16 vCPUs (AMD EPYC, Intel Xeon)."]}